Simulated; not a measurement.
{"formula": "Eu3GaP3", "space_group": "Cmce", "property": "electric field gradients and quadrupole couplings", "method": {"name": "r²SCAN+rVV10", "program": "dft", "known_error": "In our tests on 74 crystals, none a known magnet or with a U, 83 quadrupole couplings lay typically 10% from the measured ones, but small ones can be far off, and in four salts with nearly degenerate d orbitals Fe's Mössbauer splittings were mostly 1.6 to 3 times too large."}, "notes": ["The gradients are for atoms at rest. Vzz is the tensor's principal value of largest size. A coupling is the size of eQVzz/h, for the isotope's tabulated quadrupole moment Q (Stone, IAEA, INDC(NDS)-0833, 2021). A site's number counts its element's sites in the structure's order.", "Spin–orbit coupling is left out, which can move the gradients at and beside Eu. In our tests it moved some heavy elements' by next to nothing, and Bi's in Bi₂Se₃ by over half.", "We haven't compared a gradient at Eu with measurement, so the known error doesn't cover it.", "The gradients are those of the magnetic state, whose order, uneven filling of the orbitals or slight distortion can give a site a gradient or an asymmetry that the structure's symmetry forbids. Where it makes a site's atoms differ, the largest is given. An NQR line leaves out the hyperfine field of that order, which would split it.", "The remaining notes are on the crystal's structure and ground state.", "r²SCAN can make the volume of a compound of divalent Eu 5% too small."], "caution": "The crystal's structure or ground state is in some doubt; see the notes after the results.", "structure": {"cell": {"a": 18.212, "b": 6.179, "c": 12.072}, "sites": [["Eu", "8f", 0, 0.1836, 0.1472], ["Eu", "16g", 0.1759, 0.1952, 0.8678], ["Ga", "8d", 0.4129, 0, 0], ["P", "8f", 0, 0.2129, 0.3929], ["P", "16g", 0.1616, 0.2144, 0.6216]], "relaxed_in": "r²SCAN+rVV10", "starting_structure": "a measured one from the Crystallography Open Database"}, "values": {"sites": {"Eu1": {"Vzz_1e21_V_per_m2": 6.41, "asymmetry": 0.79, "isotope": "151Eu", "quadrupole_coupling_size_MHz": 140, "highest_NQR_line_MHz": 38.3}, "Eu2": {"Vzz_1e21_V_per_m2": 5.2, "asymmetry": 0.68, "isotope": "151Eu", "quadrupole_coupling_size_MHz": 114, "highest_NQR_line_MHz": 31.7}, "Ga": {"Vzz_1e21_V_per_m2": -2.54, "asymmetry": 0.61, "Vzz_axis": "at 35° to its shortest bond (to P)", "isotope": "69Ga", "quadrupole_coupling_size_MHz": 10.5, "highest_NQR_line_MHz": 5.57}, "P1": {"Vzz_1e21_V_per_m2": -5.44, "asymmetry": 0.39}, "P2": {"Vzz_1e21_V_per_m2": 6.09, "asymmetry": 0.22}}}, "ground_state": {"method": "r²SCAN+rVV10", "program": "dft", "energy_above_hull_meV_per_atom": 0, "magnetic_order": "ferromagnetic"}, "notes_on_the_results": {"notes": ["By Löwdin's projections, Ga's p orbital along the axis of Vzz holds 0.68 electrons, and the two across it 0.65 each on average. These counts move charge from anions to cations, so they compare only between sites with like neighbours, and to about 0.03 electron. In our tests an imbalance of under 0.2 electron followed the gradient poorly.", "At Eu1, Eu2, P1 and P2, a coarser mesh of k-points may change the gradient by up to a quarter, or by 0.04 × 10²¹ V/m² where it is small.", "The remaining notes are on the crystal's structure and ground state.", "Its volume ends 6% smaller than in the measured structure from which it began, which is beyond the usual error.", "r²SCAN puts europium's filled 4f states too high, which often closes a gap, and then makes its magnetic order unreliable. In that functional the crystal's electrons nearly fill whole bands, so the real one may well be a semiconductor.", "r²SCAN+rVV10 can choose the wrong magnetic order in a metal."]}, "run_times": {"this_property": ["r²SCAN+rVV10 single point with electric field gradients, 2 runs (28 atoms, spin-polarised): 2.1 min (96 k-points) and 3.2 min (144 k-points) on 16 vCPUs (AMD EPYC).", "r²SCAN+rVV10 single point (28 atoms, 144 k-points, spin-polarised): 3.6 min on 16 vCPUs (AMD EPYC).", "Together these used 2.4 vCPU-hours."]}}